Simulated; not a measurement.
{"formula": "YCo4Ga8", "space_group": "I4/mmm", "property": "Bader charges", "method": {"name": "r²SCAN, with Bader's analysis of the density", "program": "our DFT code", "known_error": "In our tests on over 100 crystals, our DFT code's and VASP's mean charges of an element differed by 0.01 e in the median, and by about 0.3 e at most, in perchlorates, where our DFT code's match a calculation with all the electrons."}, "notes": ["A Bader charge is not an oxidation state: in a salt it's usually smaller, and in an alloy it also counts how the atoms share the space.", "Our own script averages the atoms' charges, and gives any maximum of the density on a bond between two like atoms of a non-metal or metalloid to those atoms.", "Electrons between the atoms, as in an electride, count as an atom's unless the density has a maximum there.", "The remaining notes are on the crystal's structure and ground state.", "r²SCAN puts the magnetic metals Cr, Fe and Co too low in energy beside many of their compounds, so one that has been made can seem unstable, most of all where that element is among its competing phases.", "r²SCAN can give a metal moments that are too large, or that the real one lacks, and can choose the wrong order."], "caution": "The crystal's structure or ground state is in some doubt; see the notes after the results.", "structure": {"cell": {"a": 8.541, "c": 5.06}, "sites": [["Y", "2a", 0, 0, 0], ["Co", "8f", 0.25, 0.25, 0.25], ["Ga", "8i", 0.343, 0, 0], ["Ga", "8j", 0.2784, 0.5, 0]], "relaxed_in": "r²SCAN", "starting_structure": "a calculated one from the Alexandria database"}, "values": {"mean_charges_e": {"Y": 1.63, "Co": -0.34, "Ga": -0.03}, "mean_basin_volumes_Å3": {"Y": 14.7, "Co": 13.0, "Ga": 14.7}}, "ground_state": {"method": "r²SCAN", "program": "our DFT code", "energy_above_hull_meV_per_atom": 43, "magnetic_order": "antiferromagnetic", "kind_of_order_is_decided_in_this_method": false}, "notes_on_the_results": {"notes": ["The remaining notes are on the crystal's structure and ground state.", "The magnetic order is undecided, since the lowest states are too close to rank with confidence.", "In its magnetic order, a distortion strains the crystal by up to 0.4% and shifts atoms by up to 0.02 Å, which is averaged out in the structure that is given."]}, "run_times": {"this_property": ["Our DFT code, r²SCAN single point with Bader charges (26 atoms, 250 k-points, spin-polarised): 17 min on 16 vCPUs (AMD EPYC)."]}}